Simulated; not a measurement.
{"formula": "Tm2OsB6", "space_group": "Pbam", "property": "electric field gradients and quadrupole couplings", "method": {"name": "r²SCAN", "program": "our DFT code", "known_error": "These runs use's own PAW data, which differ from the ground state's."}, "notes": ["The gradients are for atoms at rest. Vzz is the tensor's principal value of largest size. A coupling is the size of eQVzz/h, for the isotope's tabulated quadrupole moment Q (Stone, IAEA, INDC(NDS)-0833, 2021). A site's number counts its element's sites in the structure's order.", "Spin–orbit coupling is left out, which can move the gradients at and beside Os. In our tests it moved some heavy elements' by next to nothing, and Bi's in Bi₂Se₃ by over half.", "We haven't compared a gradient at Os with measurement, so the known error doesn't cover it.", "In our tests on five metals of lanthanides with 4f in the core, each relaxed in both codes, our DFT code's and VASP's gradients at atoms other than the lanthanide and Pt differed by up to a quarter, and small ones and their asymmetries by more.", "Any hyperfine field from the 4f moments of Tm is left out.", "The remaining notes are on the crystal's structure and ground state.", "Tm is calculated as trivalent, with its 4f electrons held in the core, so their moment and levels are left out. Its PAW file is pslibrary's, regenerated with an added f projector that was set by agreement with VASP.", "The ground state's values with spin–orbit coupling are our DFT code's without it, plus the changes that VASP finds in r²SCAN, since our DFT code can't add it with our PAW files that hold 4f electrons in the core."], "caution": "Some of these results are doubtful; see the notes after them.", "structure": {"cell": {"a": 9.046, "b": 11.409, "c": 3.609}, "sites": [["Tm", "4g", 0.0561, 0.1264, 0], ["Tm", "4g", 0.1792, 0.414, 0], ["Os", "4g", 0.1372, 0.6787, 0], ["B", "4h", 0.018, 0.2868, 0.5], ["B", "4h", 0.0533, 0.5666, 0.5], ["B", "4h", 0.1085, 0.9699, 0.5], ["B", "4h", 0.1312, 0.815, 0.5], ["B", "4h", 0.2089, 0.2337, 0.5], ["B", "4h", 0.2482, 0.5796, 0.5]], "relaxed_in": "r²SCAN", "starting_structure": "a calculated one from the Materials Project"}, "values": {"sites": {"Tm1": {"Vzz_1e21_V_per_m2": null}, "Tm2": {"Vzz_1e21_V_per_m2": null}, "Os": {"Vzz_1e21_V_per_m2": 6.26, "asymmetry": 0.79, "Vzz_axis": "at 80° to its shortest bond (to B)", "isotope": "189Os", "quadrupole_coupling_size_MHz": 130, "highest_NQR_line_MHz": 71.5}, "B1": {"Vzz_1e21_V_per_m2": 0.48, "asymmetry": 0.31, "isotope": "11B", "quadrupole_coupling_size_MHz": 0.472, "highest_NQR_line_MHz": 0.24}, "B2": {"Vzz_1e21_V_per_m2": 0.74, "asymmetry": 0.76, "isotope": "11B", "quadrupole_coupling_size_MHz": 0.726, "highest_NQR_line_MHz": 0.397}, "B3": {"Vzz_1e21_V_per_m2": 0.83, "asymmetry": 0.09, "isotope": "11B", "quadrupole_coupling_size_MHz": 0.817, "highest_NQR_line_MHz": 0.409}, "B4": {"Vzz_1e21_V_per_m2": 1.01, "asymmetry": 0.5, "isotope": "11B", "quadrupole_coupling_size_MHz": 0.99, "highest_NQR_line_MHz": 0.515}, "B5": {"Vzz_1e21_V_per_m2": 0.77, "asymmetry": 0.76, "isotope": "11B", "quadrupole_coupling_size_MHz": 0.751, "highest_NQR_line_MHz": 0.41}, "B6": {"Vzz_1e21_V_per_m2": 0.68, "asymmetry": 0.44, "isotope": "11B", "quadrupole_coupling_size_MHz": 0.671, "highest_NQR_line_MHz": 0.346}}}, "ground_state": {"method": "r²SCAN", "program": "our DFT code", "energy_above_hull_meV_per_atom": 0, "magnetic_order_without_4f_moments": "none"}, "notes_on_the_results": {"notes": ["In 10²¹ V/m², Vzz comes out as −5.17 (asymmetry 0.83) at Tm1 and −7.23 (asymmetry 0.48) at Tm2. That isn't given as a value, since the 4f electrons are frozen as a round shell, which leaves out their own gradient.", "By Löwdin's projections in our DFT code, Os's d orbitals hold 6.75 electrons, and dxy + dx²−y² − (dxz + dyz)/2 − dz² is −0.11, with z along the axis of Vzz. These counts move charge from anions to cations, so they compare only between sites with like neighbours, and to about 0.03 electron. A positive imbalance makes Vzz more positive, but uneven p orbitals, which aren't counted, often outweigh it.", "At B1, B2, B3, B4, B5 and B6, a coarser mesh of k-points may change the gradient by up to a quarter, or by 0.04 × 10²¹ V/m² where it is small.", "Where the asymmetry is near 1, Vzz's sign and axis say little."]}, "run_times": {"this_property": ["Our DFT code, r²SCAN single point with electric field gradients (36 atoms, 280 k-points): 61 s on 4 vCPUs (Intel Xeon).", "Our DFT code, r²SCAN single point with electric field gradients on a coarser k-mesh as a check (36 atoms, 144 k-points): 56 s on 4 vCPUs (Intel Xeon).", "Our DFT code, r²SCAN single point (36 atoms, 240 k-points): 33 s on 16 vCPUs (AMD EPYC).", "Together these used 17 vCPU-minutes."]}}